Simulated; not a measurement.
{"formula": "SrS3", "space_group": "P-42_1m", "property": "relaxed structure and formation energy", "method": {"name": "r²SCAN", "program": "dft", "known_error": "On compounds other than oxides and halides in our tests, it missed measured formation enthalpies by 0.06 eV per atom and volumes by 1.6% on average. Its competing phases and elements may have used any of our builds. Put on one zero, their energies agreed within 0.13 meV per atom in nine of ten, but about one magnetic run in fifty ended in another state."}, "notes": ["A learned potential took the relaxation's first steps, and DFT finished it. No distortion of lower symmetry was looked for, except any that an order of spins or orbitals brings, so the crystal may be unstable against one.", "The hull is built from a list of measured and predicted phases of these elements, in the same method. Most of those were relaxed by a learned potential and then loosely by DFT, which in a few left the potential's cell as it was.", "A label such as S1 counts that element's sites, in the structure's order.", "The gap in r²SCAN is typically 20 to 30% too narrow, by our tests."], "values": {"formation_energy_eV_per_atom": -1.192, "energy_above_hull_meV_per_atom": 40, "cohesive_energy_eV_per_atom": 3.86, "band_gap_eV": 1.87, "gap_is_direct": true, "least_direct_gap_eV": 1.87, "density_g_per_cm3": 3.38, "volume_Å3_per_atom": 22.57, "magnetic_order": "none", "dimensions_of_bonding": 3, "is_polar": false, "nearest_neighbours_Å": {"S–S": 2.08, "Sr–S": 3.1}, "neighbours": {"Sr": "12 S (4 at 3.10, 4 at 3.23 and 4 at 3.46 Å)", "S1": "2 S at 2.08 Å (116° apart) and 4 Sr at 3.46 Å", "S2": "1 S at 2.08 Å and 4 Sr (2 at 3.10 and 2 at 3.23 Å)"}, "shortest_distances_of_other_pairs_Å": {"Sr–Sr": 3.96}, "lowest_mixture_of_other_formulas": [{"formula": "SrS", "space_group": "Fm-3m", "share_of_atoms": 0.5, "formation_energy_eV_per_atom": -2.464, "structure_is_from": "the Materials Project"}, {"formula": "S", "share_of_atoms": 0.5}], "energy_above_that_mixture_meV_per_atom": 40}, "structure": {"cell": {"a": 6.752, "c": 3.961}, "sites": [["Sr", "2a", 0, 0, 0], ["S", "2c", 0, 0.5, 0.1936], ["S", "4e", 0.1846, 0.6846, 0.4734]], "relaxed_in": "r²SCAN", "before_relaxation": {"source": "a calculated one from the Materials Cloud three-dimensional crystals database, as copied in the data set Massive Atomic Diversity", "space_group": "P-42_1m", "cell": {"a": 6.645, "c": 3.854}, "sites": [["Sr", "2a", 0, 0, 0], ["S", "2c", 0, 0.5, 0.1947], ["S", "4e", 0.1872, 0.6872, 0.4871]]}}, "notes_on_the_results": {"notes": ["Through its 12 S, Sr shares faces with 6 Sr, and corners with 12 Sr.", "The formation energy is relative to fcc Sr (ferromagnetic in r²SCAN, unlike the real metal; the moments lower that metal by about 8 meV per Sr atom) and orthorhombic S₈.", "Another structure of this formula, one from the Materials Project in space group Aea2, lies 7 meV per atom below the crystal. That structure has a formation energy of −1.200 eV per atom and 25.2 Å³ per atom, and is listed with 8 atoms in its primitive cell. On its own mesh of k-points, that structure's gap is 1.3 eV in r²SCAN. The Materials Project or the COD lists a sample in that space group.", "The relaxed crystal is itself among the listed phases, one built by analogy with a form of BaS₃.", "No moments survive from a start with parallel spins.", "The band gap is direct, at Γ."]}, "run_times": {"relaxation_and_ground_state": ["r²SCAN single point, 2 runs (8 atoms): 7 s (48 k-points, spin-polarised) and 8 s (216 k-points) on 4 vCPUs (AMD EPYC).", "r²SCAN relaxation (8 atoms, 48 k-points, 6 steps): 8 s on 4 vCPUs (AMD EPYC).", "r²SCAN single point with band energies, 2 runs (8 atoms, 48 k-points): 5 s (bands at 8 k-points) and 9 s (bands at 60 k-points) on 4 vCPUs (AMD EPYC).", "Together these used 2.5 vCPU-minutes."]}}